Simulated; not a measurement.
{"capacitor": "A film of wurtzite Al₀.₈₆Sc₀.₁₄N (0001), 8 cation planes thick, at the polar bulk's lattice, between N-ended WN(0001) electrodes", "model": "It's a periodic stack at 0 K, which starts as one domain with abrupt, coherent interfaces, though the search may move their outermost anions. One slab of the electrode joins the film's top to the next image's bottom, which shorts the capacitor. The cell's area is 60.9 Å², each plane has 7 of the film's cations, and the electrodes are strained onto it. The alloy is one ordered arrangement, with the same composition in every layer, and its rarer cations in zigzag chains of neighbours across the film, so its gap can differ from a random alloy's. Unless a change is named, the film starts stoichiometric, in whole bilayers. Polarisation is counted from the flat, layered form's, so it points to the metal-polar face.", "method": "Plane-wave PAW DFT in VASP 6.6.1 at 520 eV, with 4 irreducible k-points, Gaussian smearing of 0.15 eV and no spin. For each face the learned potential PET-MAD proposed structures, from a basin-hopping search of the registry and the outermost atoms' places, at one orientation of the electrode. Where it found several low ones, they were ranked by three DFT steps each, in a film of 6 cation planes whose middle was held as in the bulk. The whole stack's atoms and its third cell vector were then relaxed in r²SCAN+rVV10, with PET-MAD proposing the steps. Every other method is a single point on that structure. A barrier is the distance from the Fermi level to the film's band edge, extrapolated to its outermost cations along the straight line of the electrostatic potential at its middle's atoms, whose slope is the field. In a polar (001) fluorite that line is fitted with a tail from each face, which falls to 31% a plane, so its field is the one that the middle would have without the faces' distortions. r²SCAN+rVV10's edges are those of a crystal that repeats the film's middle, on a Γ-centred mesh and without spin–orbit coupling. Each other method's edges are those, moved by its difference from r²SCAN+rVV10 in the bulk. r²SCAN+rVV10, PBEsol, LDA and RPBE, whose gaps are too small, are each self-consistent in the whole stack, as is TASK, whose gap is wider. The values with HSE06's edges keep r²SCAN+rVV10's potential and Fermi level in the stack. The polarisation is the Berry phase of the crystal that repeats the middle, and the displacement field adds the electrons' response to the film's field, by PBEsol's optical permittivity. A layer's offset is null where it lacks a fifth or more of the bulk's anions. A contact is a pair within 1.2 times the sum of its covalent radii, and isn't a bond where anions lie between two metals.", "known_errors": "These ideal interfaces miss our marks against measured ones, which are rough, oxidised and full of defects. Our 52 barriers with HSE06's edges are a mean of 0.6 eV (28%) off, counting three that we couldn't calculate as wholly wrong, and their changes between electrodes 0.47 eV (94%), with 71% of signs right. In GaN the Fermi level always came out too near the valence band, by up to 1.2 eV. In our own tests, HSE06 in the whole stack differed from its edges alone by a mean of 0.15 eV, and by up to 0.7 (25%). An electrode twice as thick moved two stacks' barriers by up to 0.07 eV (3%), and Quantum ESPRESSO matched VASP's PBEsol barriers to a mean of 0.01 eV (under 1%). The barriers' changes on switching also miss our mark. Eight are a mean of 0.7 eV (130%) from measured ones, which is worse than guessing no change. SrRuO₃'s screening length on BaTiO₃ is 2.1 and 3.4 times two measured ones. An electrode twice as thick moved two stacks' changes by 0.05 eV (14 and 10%). Faces of nearly the same energy can have very different barriers, and the search can miss a lower one. Between HfO₂, Hf₀.₅Zr₀.₅O₂ and ZrO₂ on one electrode, beyond the usual shift between those films, 30% of the barriers differed by over 0.25 eV (14% of their mean), and the worst by 2.5 eV, which can reverse the change on switching. So such a difference may come from the face that was found, and not from the film or electrode.", "numerical_checks": "The relaxation took 5 DFT points, and left a largest force of 0.043 eV/Å. A single point with spin ended with moments of up to 0.49 µB, on N, and an energy 0.418 eV a cell lower. A finer k-mesh moves PBEsol's barriers by up to 0.034 eV (1.0% of its gap), and the voltage across the film from 0.282 to 0.316 V (by 12%). Spin moves r²SCAN+rVV10's barriers by up to 0.099 eV (2.5% of its gap), and the voltage across the film from 0.326 to 0.275 V (by 16%).", "doubts": ["Some of these results are doubtful; see the notes after them."], "the_film's_bulk": {"lattice": "stress-free", "atoms_in_its_cell": 28, "that_cell's_r²SCAN+rVV10_edges_A": [8.374, 8.395, 4.972], "angles_deg": [90.0, 90.0, 120.0], "gaps_eV": {"r²SCAN+rVV10": 3.91, "PBEsol": 3.4, "LDA": 3.35, "RPBE": 3.53, "TASK": 4.55, "HSE06": 4.85}, "the_polar_phase's_r²SCAN+rVV10_polarisation_across_the_film_uC_per_cm2": 123.4, "its_PBEsol_optical_permittivity": 5.12}, "the_electrodes": {"crystal": "NiAs-type WN", "face": "N-ended WN(0001)", "r²SCAN+rVV10_bulk_a_b_c_A": [2.826, 2.826, 5.783], "principal_strains_to_fit_the_film_percent": [-1.0, -1.3], "atomic_planes": 7, "atoms_in_its_first_plane": {"N": 9}}, "on_switching": {"about": "The downward state is the upward one inverted. Each polarity has its own lowest interfaces, so these include any change in their bonding or registry, which a real electrode may not follow. The effective screening length is ε₀ times the barrier's change over the displacement field's, and is negative where that bonding outweighs the imperfect screening.", "either_electrode": {"electron_barrier_with_the_polarisation_pointing_away_less_towards_it_eV": {"r²SCAN+rVV10": -0.33, "PBEsol": -0.28, "LDA": -0.28, "RPBE": -0.28, "TASK": -0.38, "the_methods_agree_in_sign": "yes", "PBEsol_on_a_finer_k-mesh": -0.32, "r²SCAN+rVV10_with_spin": -0.27}, "r²SCAN+rVV10_effective_screening_length_A": -0.012}}, "polarised_upwards": {"outcome": "It stays polar, with 101% of the bulk's polarisation across its middle.", "between_the_outermost_cation_planes_A": 17.49, "barriers_at_the_bottom_and_top_eV": {"HSE06's edges on r²SCAN+rVV10's line-up": {"for_electrons": [3.34, 3.67], "for_holes": [1.52, 1.19]}, "r²SCAN+rVV10": {"for_electrons": [3.02, 3.35], "for_holes": [0.9, 0.58]}, "PBEsol": {"for_electrons": [2.61, 2.89], "for_holes": [0.8, 0.52]}, "LDA": {"for_electrons": [2.58, 2.86], "for_holes": [0.78, 0.51]}, "RPBE": {"for_electrons": [2.73, 3.01], "for_holes": [0.82, 0.54]}, "TASK": {"for_electrons": [3.58, 3.96], "for_holes": [0.99, 0.61]}, "PBEsol_on_a_finer_k-mesh": {"for_electrons": [2.61, 2.93], "for_holes": [0.8, 0.48]}, "r²SCAN+rVV10_with_spin": {"for_electrons": [3.12, 3.39], "for_holes": [0.81, 0.53]}}, "upward_field_in_the_film_MV_per_cm": {"r²SCAN+rVV10": 1.9, "PBEsol": 1.6, "LDA": 1.6, "RPBE": 1.6, "TASK": 2.2}, "r²SCAN+rVV10_in_the_middle": {"upward_polarisation_of_its_structure_at_no_field_uC_per_cm2": 124.3, "upward_displacement_field_uC_per_cm2": 125.1, "strain_across_the_film_percent": 0.1}, "r²SCAN+rVV10_cation_planes_from_the_bottom": {"height_A": [0.0, 2.5, 5.0, 7.49, 9.98, 12.47, 14.96, 17.49], "cations'_offset_above_their_layer's_anions_A": [0.4, 0.55, 0.56, 0.56, 0.56, 0.56, 0.56, 0.61], "that_offset_in_the_bulk_A": [0.56, 0.56, 0.56, 0.56, 0.56, 0.56, 0.56, 0.56], "states_at_the_Fermi_level_per_eV_and_cation": [0.0069, 0.015, 0.0018, 0.00028, 0.00014, 0.00024, 0.0017, 0.0028], "cations'_mean_Bader_charge_e": [2.33, 2.32, 2.32, 2.32, 2.32, 2.32, 2.32, 2.34]}, "r²SCAN+rVV10_interfaces": {"bottom": {"outermost_cations_to_the_electrode's_first_plane_A": 2.14, "that_plane's_buckling_A": 0.18, "outermost_non-metals'_heights_beyond_those_cations_A": {"N": [-0.09, 0.08, 0.13, 0.65, 0.65, 0.66, 0.7]}, "contacts_from_the_film_to_the_electrode": [{"pair": "N–N", "per_nm2": 6.6, "shortest_and_mean_A": [1.43, 1.44]}, {"pair": "Al–N", "per_nm2": 3.3, "shortest_and_mean_A": [2.08, 2.1]}, {"pair": "Sc–N", "per_nm2": 1.6, "shortest_and_mean_A": [2.16, 2.16]}, {"pair": "Sc–W", "per_nm2": 4.9, "shortest_and_mean_A": [3.45, 3.69]}], "Bader_charge_of_the_electrode's_nearer_half_e_per_nm2": -2.47, "outermost_non-metals'_mean_Bader_charges_e": {"N": -1.63}, "search": "PET-MAD relaxed 192 structures, and DFT tried 4. In J/m² over the chosen one they had 0.59, 0.86, 0.19, 0.00 in r²SCAN+rVV10, roughly, and -0.29, -0.07, -0.04, 0.00 on PET-MAD."}, "top": {"outermost_cations_to_the_electrode's_first_plane_A": 1.85, "that_plane's_buckling_A": 0.11, "outermost_non-metals'_heights_beyond_those_cations_A": {"N": [-0.63, -0.63, -0.63, -0.62, -0.6, -0.6, -0.54]}, "contacts_from_the_film_to_the_electrode": [{"pair": "Al–N", "per_nm2": 9.9, "shortest_and_mean_A": [1.97, 2.04]}, {"pair": "Sc–N", "per_nm2": 4.9, "shortest_and_mean_A": [2.3, 2.31]}, {"pair": "Al–W", "per_nm2": 9.9, "shortest_and_mean_A": [3.16, 3.28]}, {"pair": "Sc–W", "per_nm2": 4.9, "shortest_and_mean_A": [3.32, 3.33]}], "Bader_charge_of_the_electrode's_nearer_half_e_per_nm2": -6.82, "outermost_non-metals'_mean_Bader_charges_e": {"N": -2.27}, "search": "PET-MAD relaxed 192 structures, and DFT tried 2. In J/m² over the chosen one they had 0.00, 0.18 in r²SCAN+rVV10, roughly, and 0.00, 0.28 on PET-MAD."}}, "r²SCAN+rVV10_structure": {"formula": "N92Sc8Al48W27", "cell_A": [[8.374, 0.0, 0.0], [-4.201, 7.268, 0.0], [4.13, 0.697, 29.809]], "only_these_atoms_are_printed": "those from 0.7 Å inside the outermost cations' planes to 3.7 Å outside", "atoms_x_y_z_A": "W 1.90 0.59 -3.44; W 7.46 0.58 -3.44; W -0.88 5.43 -3.43; W 4.71 5.46 -3.42; W 1.88 5.45 -3.41; W 3.27 3.04 -3.40; W 4.67 0.59 -3.39; W 0.50 3.00 -3.37; W 6.06 3.01 -3.36; N -3.68 7.06 -2.24; N 1.87 7.06 -2.20; N 0.51 4.62 -2.19; N -0.92 7.03 -2.18; N 1.91 2.20 -2.17; N 3.32 4.78 -2.08; N 4.59 2.26 -2.07; N -2.20 4.63 -2.07; N -0.99 2.10 -2.06; N 3.45 5.14 -0.70; N 7.19 1.81 -0.66; N -1.93 4.69 -0.65; N 4.33 2.39 -0.65; Sc 8.36 0.01 -0.16; Al -1.09 6.44 -0.15; Al 2.36 2.19 -0.14; N 0.76 6.68 -0.13; N 1.14 3.57 -0.08; Al 5.50 1.13 0.07; Al 4.79 4.13 0.08; N 1.86 0.46 0.09; Al -0.62 3.38 0.13; Al 1.77 5.21 0.16; N -0.54 3.23 16.86; N 1.85 5.30 16.86; N 5.43 1.17 16.86; N 4.87 4.27 16.86; N 2.49 2.36 16.88; N -1.01 6.25 16.89; N 8.29 0.07 16.95; Al -1.74 4.60 17.42; Al 4.28 2.55 17.42; Al 7.21 1.53 17.42; Al 0.76 6.70 17.47; Al 3.60 5.55 17.48; Al 1.20 3.65 17.49; Sc 1.87 0.47 17.71; N 3.27 4.57 19.29; N 1.80 6.94 19.29; N 0.48 4.48 19.30; N 4.60 2.15 19.32; N -0.96 2.04 19.33; N -2.27 4.54 19.33; N 1.81 2.08 19.38; N -0.95 6.99 19.39; N -3.70 6.93 19.40; W 6.01 1.29 20.57; W 4.65 3.74 20.57; W -0.93 3.69 20.57; W 3.24 6.15 20.58; W 1.86 3.72 20.58; W 0.44 6.13 20.58; W 0.44 1.27 20.62; W 3.24 1.31 20.62; W -2.32 6.14 20.63"}}, "notes_on_the_results": {"doubts": ["In this stack, the bottom electrode's plane 1, counted from the film, slid over the next by 1.6 Å, out of its crystal's stacking.", "In this stack, the top electrode's plane 1, counted from the film, slid over the next by 1.6 Å, out of its crystal's stacking."]}, "run_times": ["r²SCAN+rVV10 relaxation of the film's bulk crystal in VASP (28 atoms): 7,406 s on 32 vCPUs (AMD EPYC).", "r²SCAN+rVV10, PBEsol, LDA, RPBE, TASK band edges of the film's bulk crystal in VASP (28 atoms): 233 s on 32 vCPUs (AMD EPYC).", "HSE06 band edges of the film's bulk crystal in VASP (28 atoms): 884 s on 32 vCPUs (AMD EPYC).", "r²SCAN+rVV10 Berry phases and PBEsol optical permittivity of the film's bulk crystal in VASP (28 atoms): 1,209 s on 32 vCPUs (AMD EPYC).", "r²SCAN+rVV10 relaxation of an electrode's bulk crystal in VASP (4 atoms): 289 s on 16 vCPUs (Intel Xeon).", "search for an interface's structure with the learned potential PET-MAD, 2 runs (119 atoms): 591 to 620 s each on 32 vCPUs (AMD EPYC).", "first relaxation of a capacitor with the learned potential PET-MAD, 6 runs (147 to 175 atoms): 15 to 29 s each on 8 vCPUs (AMD EPYC).", "r²SCAN+rVV10 relaxation of a capacitor in VASP, with steps from PET-MAD, 6 runs (147 to 175 atoms): 1,794 to 3,171 s each on 32 vCPUs (AMD EPYC, Intel Xeon).", "r²SCAN+rVV10 single point of a capacitor in VASP, with Bader charges by critic2 (175 atoms): 1,041 s on 32 vCPUs (AMD EPYC).", "PBEsol, LDA, RPBE single points of a capacitor in VASP (175 atoms): 823 s on 32 vCPUs (AMD EPYC).", "PBEsol single point of a capacitor in VASP (175 atoms): 955 s on 32 vCPUs (AMD EPYC).", "r²SCAN+rVV10 single point of a capacitor with spin in VASP (175 atoms): 2,315 s on 32 vCPUs (Intel Xeon).", "TASK single point of a capacitor in VASP (175 atoms): 706 s on 32 vCPUs (AMD EPYC).", "r²SCAN+rVV10 band edges and Berry phase of a crystal that repeats the film's middle in VASP (28 atoms): 135 s on 32 vCPUs (AMD EPYC)."]}